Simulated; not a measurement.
{"formula": "LuMnF7", "space_group": "P2_1/m", "property": "electric field gradients and quadrupole couplings", "method": {"name": "r²SCAN+U (U = 1.7 eV on Mn)", "program": "dft", "known_error": "In our tests on 74 crystals, none a known magnet or with a U, 83 quadrupole couplings lay typically 10% from the measured ones, but small ones can be far off, and in four salts with nearly degenerate d orbitals Fe's Mössbauer splittings were mostly 1.6 to 3 times too large."}, "notes": ["The gradients are for atoms at rest. Vzz is the tensor's principal value of largest size. A coupling is the size of eQVzz/h, for the isotope's tabulated quadrupole moment Q (Stone, IAEA, INDC(NDS)-0833, 2021). A site's number counts its element's sites in the structure's order.", "Spin–orbit coupling is left out, which can move the gradients at and beside Lu. In our tests it moved some heavy elements' by next to nothing, and Bi's in Bi₂Se₃ by over half.", "The gradients are those of the magnetic state, whose order, uneven filling of the orbitals or slight distortion can give a site a gradient or an asymmetry that the structure's symmetry forbids. Where it makes a site's atoms differ, the largest is given. An NQR line leaves out the hyperfine field of that order, which would split it.", "The remaining notes are on the crystal's structure and ground state.", "In our tests on five chlorides and bromides, the gap in r²SCAN with a U was up to 1.5 eV too narrow. We have tested no fluoride, whose gap may be several eV too narrow.", "r²SCAN+U can choose the wrong magnetic order, or give one to a crystal that really has none."], "structure": {"cell": {"a": 5.689, "b": 5.469, "c": 7.906, "beta": 104.28}, "sites": [["Lu", "2e", 0.1513, 0.25, 0.1982], ["Mn", "2e", 0.32, 0.25, 0.7255], ["F", "2a", 0, 0, 0], ["F", "2e", 0.2792, 0.25, 0.4896], ["F", "2e", 0.3747, 0.25, 0.9571], ["F", "4f", 0.0924, 0.0119, 0.7], ["F", "4f", 0.4474, 0.5172, 0.2599]], "relaxed_in": "r²SCAN+U (U = 1.7 eV on Mn)", "starting_structure": "a guess, made by putting other elements into another crystal's structure, and relaxing or resizing it with learned potentials"}, "values": {"sites": {"Lu": {"Vzz_1e21_V_per_m2": 19.6, "asymmetry": 0.33, "isotope": "175Lu", "quadrupole_coupling_size_MHz": 1653, "highest_NQR_line_MHz": 350}, "Mn": {"Vzz_1e21_V_per_m2": -2.39, "asymmetry": 0.08, "Vzz_axis": "towards a neighbouring F", "isotope": "55Mn", "quadrupole_coupling_size_MHz": 19.1, "highest_NQR_line_MHz": 5.71}, "F1": {"Vzz_1e21_V_per_m2": 7.02, "asymmetry": 0.48}, "F2": {"Vzz_1e21_V_per_m2": 15.5, "asymmetry": 0.01}, "F3": {"Vzz_1e21_V_per_m2": 16.4, "asymmetry": 0.1}, "F4": {"Vzz_1e21_V_per_m2": 15.8, "asymmetry": 0.07}, "F5": {"Vzz_1e21_V_per_m2": 15.7, "asymmetry": 0.09}}}, "ground_state": {"method": "r²SCAN+U", "program": "dft", "energy_above_hull_meV_per_atom": 0, "magnetic_order": "antiferromagnetic"}, "notes_on_the_results": {"notes": ["By Löwdin's projections, Mn's d orbitals hold 4.72 electrons, and dxy + dx²−y² − (dxz + dyz)/2 − dz² is −0.05, with z along the axis of Vzz. These counts move charge from anions to cations, so they compare only between sites with like neighbours, and to about 0.03 electron. A positive imbalance makes Vzz more positive, but uneven p orbitals, which aren't counted, often outweigh it."]}, "run_times": {"this_property": ["r²SCAN+U single point with electric field gradients (36 atoms, 105 k-points, spin-polarised): 2.3 min on 16 vCPUs (Intel Xeon).", "r²SCAN+U single point (36 atoms, 105 k-points, spin-polarised): 2.5 min on 16 vCPUs (Intel Xeon).", "Together these used 76 vCPU-minutes."]}}